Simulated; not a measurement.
{"formula": "CuInTe2", "space_group": "I-42d", "property": "the electronic and static permittivities, Born charges and optical vibrations at Γ", "method": {"name": "the dielectric response, starting from the crystal as relaxed in PBE+D3", "program": "our DFT code", "as_run": ["Our DFT code calculated the response to a field and the vibrations at Γ by perturbation theory in PBE+D3, for the relaxed crystal. The k-mesh may be coarse for the vibrations. It wasn't refined further, since a small error in their forces would change the static permittivity by under 4%."], "in_general": "Perturbation theory gives the electronic permittivity and, except in most magnets, the Born charges. Where it can't take the ground state's functional, another stands in. Harmonic vibrations give the ions' part. Against measurements, r²SCAN's electronic permittivity was typically 5% off (HSE06's 2%), at worst 31% high or 66% low, and the top frequency 3%. Across 120 crystals, r²SCAN's static permittivity was typically 4% off below 20, and 21% above. Our DFT code gives the electrons' response and force constants. A repeat uses VASP. Our own scripts take slopes where runs give only forces or Berry phases, impose symmetry and sum rules, find the modes, and apply Gonze and Lee's formulas.", "caveats": ["In our tests r²SCAN's ε∞ was 7% above measurement in GaAs, but 29% in Cu₂O, whose band edge has d states."]}, "caution": "Some of these results are doubtful; see the notes after them.", "structure": {"cell": {"a": 6.202, "c": 12.433}, "sites": [["Cu", "4a", 0, 0, 0], ["In", "4b", 0, 0, 0.5], ["Te", "8d", 0.214, 0.25, 0.125]], "relaxed_in": "PBE+D3", "starting_structure": "a measured one from the Crystallography Open Database"}, "values": {"electronic_permittivity": null, "static_permittivity": null, "refractive_index": null, "birefringence": null, "lowest_optical_vibration_at_Γ_in_cm⁻¹": null, "highest_vibration_at_Γ_without_the_longitudinal_shift_in_cm⁻¹": null, "highest_vibration_at_Γ_with_the_longitudinal_shift_in_cm⁻¹": null}, "notes_on_the_results": {"notes": ["Our DFT code calculated the response to a field and the vibrations at Γ by perturbation theory in PBE+D3, for the relaxed crystal. The k-mesh may be coarse for the vibrations. It wasn't refined further, since a small error in their forces would change the static permittivity by under 4%.", "This tool's values are printed only as calculated, and are too unsure to count as results. In PBE+D3 the gap is only 0.09 eV, which is under the limit that we set for relying on the response to a field. The response to a field didn't converge with the k-points. Our DFT code puts the error of ε∞ at 28.", "Electronic permittivity ε∞, with the ions held: 15.30 in the plane of a and b and 14.87 along c, with a mean of 15.16. Well below the gap and above the vibrations, the mean gives a refractive index of 3.893, and the birefringence is 0.056, with the lower index for a field along c. In PBE+D3, whose gaps are usually too narrow, the least direct gap is only 0.09 eV, so the index and the figures that follow from it may be too large. In our tests r²SCAN's ε∞ was 7% above measurement in GaAs, but 29% in Cu₂O, whose band edge has d states.", "Born charges in e, as means over directions: Cu +0.90, In +2.75, Te −1.83 (principal values −2.55, −1.53 and −1.40).", "Static permittivity, with the ions free and the cell held: 17.3 in the plane of a and b and 17.7 along c, with a mean of 17.4. Of the 2.26 that the ions add to the mean, 0.81 comes from the vibration at 164 cm⁻¹ (kinetic energy 49% In and 48% Te), 0.73 from that at 161 cm⁻¹ (51% Te and 42% In) and 0.37 from that at 170 cm⁻¹ (44% Te, 34% Cu and 23% In). The lowest vibration that adds 0.1 or more is at 57 cm⁻¹ (44% Te, 30% In and 26% Cu), and adds 0.18. The polar vibrations' mean frequency, weighted by what each adds and taken over inverse squares, is 128 cm⁻¹.", "Optical vibrations at Γ, without the longitudinal shift, in cm⁻¹: 45* (×2), 57*, 60* (×2), 64, 128, 128, 140* (×2), 142, 152, 161*, 164* (×2), 170* (×2), 173* (×2), 176, 180*. Those marked * are infrared-active. The lowest one's kinetic energy is 50% Te, 33% In and 17% Cu, and the highest one's 52% Cu and 46% Te. With the field that a long polar wave brings, the highest frequency in any direction is 181 cm⁻¹, and that vibration's kinetic energy is 59% Cu and 41% Te."], "on_the_method": {"caveats": ["This tool's values are printed only as calculated, and are too unsure to count as results.", "In PBE+D3, whose gaps are usually too narrow, the least direct gap is only 0.09 eV, so the index and the figures that follow from it may be too large."]}}, "run_times": {"this_calculation": ["Our DFT code, PBE+D3 DFPT Γ-point phonons, permittivity and Born charges with their ground state (8 atoms, 144 k-points, 1,152-point k-mesh for the field's response in a reduced basis): 2.2 min on 16 vCPUs (Intel Xeon).", "Our DFT code, PBE+D3 DFPT permittivity and Born charges with their ground state (8 atoms, 800 k-points, 1,600-point k-mesh for the field's response in a reduced basis): 6.1 min on 32 vCPUs (AMD EPYC).", "Together these used 3.8 vCPU-hours."]}}